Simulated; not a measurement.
{"formula": "AgPtPS2", "space_group": "Cmc2_1", "property": "Pockels effect", "method": {"name": "r²SCAN perturbation theory for χ⁽²⁾, the Raman tensors, the Born charges and the vibrations at Γ, in a clamped cell at 0 K and at low optical frequency", "program": "The DFT code, with our own scripts for combining those by Veithen, Gonze and Ghosez's formula", "known_error": "In our tests on three crystals whose gaps in r²SCAN are under 1.5 eV, CdSe's r was 0.9 times the measured one, GaAs's 1.4 times, and CuCl's had the wrong sign."}, "notes": ["r is in Voigt's notation, with x, y and z along a, b and c. Symmetry gives the entries that aren't listed, and all change sign in the inverted crystal.", "Each largest value is over all polarisations of the light and directions of the field. The field's sense, which isn't given, is the one that makes r positive, and its parts' signs follow that.", "A field E changes the refractive index n by −n³rE/2.", "The values leave out spin–orbit coupling.", "The remaining notes are on the crystal's structure and ground state.", "r²SCAN puts Cu's and Ag's filled d levels too high, so such a compound's gap is typically 0.6 to 1.1 eV too narrow, and can close."], "structure": {"cell": {"a": 3.687, "b": 17.321, "c": 5.755}, "sites": [["Ag", "4a", 0, 0.0349, 0], ["Pt", "4a", 0, 0.311, 0.0117], ["P", "4a", 0, 0.2682, 0.4057], ["S", "4a", 0, 0.1011, 0.6066], ["S", "4a", 0, 0.3645, 0.6268]], "relaxed_in": "r²SCAN", "starting_structure": "a calculated one, made by putting other elements into a structure from the Materials Project or the Crystallography Open Database and relaxing it with the learned potential PET-OMat"}, "values": {"largest_r_pm_per_V": 4.35, "largest_n3r_pm_per_V": 212, "largest_n3r_over_the_permittivity_along_the_field_pm_per_V": 14.0, "of_the_largest_r": {"light_polarised": "at θ = 53° from z and φ = 90° from x", "field": "at θ = 63° from z and φ = 90° from x", "electrons_part_pm_per_V": 3.63, "ions_part_pm_per_V": 0.72, "clamped_permittivity_along_the_field": 15.4, "vibrations_that_give_most": [{"frequency_cm-1": 133, "part_pm_per_V": 0.37, "kinetic_energy": "63% on Ag and 31% on Pt"}, {"frequency_cm-1": 509, "part_pm_per_V": 0.26, "kinetic_energy": "66% on P and 34% on S"}, {"frequency_cm-1": 345, "part_pm_per_V": -0.16, "kinetic_energy": "89% on S"}]}, "r_pm_per_V": {"r42": -4.03, "r23": -3.66, "r33": 1.01, "r51": -0.06, "r13": -0.03}, "electrons_parts_pm_per_V": {"r42": -3.24, "r23": -3.57, "r33": 1.08, "r51": 0.13, "r13": 0.12}, "ions_parts_pm_per_V": {"r42": -0.8, "r23": -0.09, "r33": -0.07, "r51": -0.19, "r13": -0.16}, "refractive_indices_for_light_polarised": {"along a": 3.863, "along b": 3.588, "along c": 3.768}}, "ground_state": {"method": "r²SCAN", "program": "dft", "energy_above_hull_meV_per_atom": 10, "magnetic_order": "none"}, "notes_on_the_results": {"notes": ["The electrons' response keeps r²SCAN's own gap, which is about 0.6 eV on its k-mesh, though a mesh can miss the band edges. The cell is clamped, as above its acoustic resonances, so the part that a piezoelectric strain adds is left out.", "The product n³r is largest for about the same light and field as r.", "The ratio of n³r to the clamped permittivity along the field is largest for about the same light and field as n³r. That permittivity is 15.1."]}, "run_times": {"this_property": ["r²SCAN DFPT Raman tensors and χ⁽²⁾ with their ground state (10 atoms, 48 k-points, 750-point k-mesh for the density and further k-points of its own for the field's response): 9.9 min on 16 vCPUs (AMD EPYC).", "r²SCAN DFPT Γ-point phonons, permittivity and Born charges with their ground state (10 atoms, 120 k-points, further k-points of its own for the field's response): 75 s on 16 vCPUs (AMD EPYC).", "Together these used 3.0 vCPU-hours."]}}